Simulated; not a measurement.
{"step": "Al(C2H5)2(acac)* → Al(C2H5)2* + acac*", "abbreviations": {"acac": "acetylacetonate, C5H7O2"}, "face": "Al₃Sc(111)", "about": "Part of a network of reactions for the thermal atomic layer deposition of Al3Sc on itself. The slab was cut from the crystal at rev-vdW-DF2's lattice (a = 4.094 Å), and is 7.3 Å thick, with its lowest 50% of atoms held and Al and Sc outermost. In rev-vdW-DF2 it had the lowest surface energy of 9 endings of 5 low-index faces that aren't polar, each in its smallest cell, at chemical potentials midway between those of the film's equilibria with its two neighbouring solids. In rev-vdW-DF2's tests of this slab with Cl, CO and an adatom, a finer k-mesh than the energies' moved an energy of adsorption by up to 0.03 eV (2.3%), a wider cell (where the site was the same) by 0.04 eV (2.8%), and more held layers by 0.11 eV (7.6%), where the percentages are of those energies' mean size.", "method": "Plane-wave PAW DFT in our DFT code. rev-vdW-DF2 made the structures and vibrations, from starts that learned potentials proposed, and r²SCAN+rVV10, optB88-vdW and RPBE are single points on those structures. optB88-vdW is close kin to rev-vdW-DF2, so their agreement shows little, and RPBE has no dispersion, so it binds large fragments too weakly. A star marks what is adsorbed. Each fragment is alone in its cell on a clean face, where a film that grows is crowded and rough. Energies are electronic, with no zero-point energy unless they say so. The slab is Al84Sc28, with its lowest 56 atoms held, in a cell of 2.03 nm² by 27.5 Å, with a dipole correction. Its k-mesh is 2×2 shifted for structures and 2×2 shifted for energies, which are extrapolated from a Gaussian smearing of 0.2 eV. Each energy had a search for lower electronic states. rev-vdW-DF2's also tested for a magnet, and the other methods have spin only where it found one. Wavenumbers are with the slab held still, so by the reduced mass the stretch of a bond to one of its atoms is too low, by up to about half where that atom is much the lighter. Reactants and products are each at their lowest found, and apart, from runs that aren't among those timed here. Free molecules and solids were relaxed in rev-vdW-DF2 too, in cells and meshes of their own, and each method has one cutoff for them and the slab. Atoms count as bonded within 1.22 times the sum of their covalent radii plus 0.1 Å, and hollows of different stacking aren't told apart.", "search": "The learned potential PET-MAD began 32 scans, and refined the lowest, which it also tried at 24 other places. Another learned potential climbed from 32 copies of the lowest tops. DFT tried 3 of the lowest paths, and a lower one may exist. Moves between sites and conformers are taken to be faster than the step. One calculator jumped between all these structures, which is the likely cause of any warning on its trajectory's energy.", "known_errors": ["Against 15 barriers of small molecules on Ru, Rh, Ir and NiAl, derived from measurements (three are those of functionals that match molecular beams, one of them RPBE), the mean absolute error was 0.41 eV (46% of the mean size) in rev-vdW-DF2, 0.50 (55%) in r²SCAN+rVV10, 0.35 (39%) in optB88-vdW and 0.16 (18%) in RPBE. On average rev-vdW-DF2 put the 7 from the gas 0.56 eV (77%) too low, the 5 splittings on the surface 0.29 eV (31%) too low and the 3 recombinations 0.28 eV (22%) too high. In rev-vdW-DF2, 29 differences between them of over 0.2 eV (0.87 on average) were 58% off, and 86% had the right sign. So rev-vdW-DF2 missed our pass mark (0.2 eV and 25%, with differences under 50% off and 85% right in sign). RPBE met it. Trends between faces are barely tested. No measured case had a halogen, a precursor or a large ligand, or was on Mo or a silicide.", "In all 26 whole reactions that were checked against tabulated enthalpies (of metal halides, carbonyls and RuO₄), all four methods put the way from the gaseous precursor to the film too far uphill, by a mean 1.6 to 1.9 eV a molecule (47% to 57% of the mean size). Their spread doesn't show this error, and how it's shared among the steps is unknown.", "A random 162 steps were searched again on PET-MAD alone, about three times as hard and from another seed. In rev-vdW-DF2 its top was over 0.1 eV lower (about 14% of a typical barrier) in 24, and that much higher in 11. Only 10 of the lower ones were converged saddles that lead to the products, and those were at most 0.5 eV lower.", "As a test of the program alone, VASP made r²SCAN+rVV10 single points on the same structures for 1099 steps of smaller fragments without spin. Its barriers differed from our DFT code's by a mean 0.004 eV (0.6% of their mean size), and by at most 0.03."], "outcome": "The top is a saddle that was converged on DFT's forces, with a negative curvature along its mode. DFT relaxations from its two sides gave the structures before and after it. Those could stop at 0.05 eV/Å, so either may be a shelf and no true minimum. It's the highest point of a path of several stages, not all of which DFT followed. The reactants are still whole on both sides of this saddle, so it only changes how they're bound. A further search went on from there towards the products, and its top lies 0.24 eV lower in rev-vdW-DF2.", "top_above_the_reactants_eV": {"rev-vdW-DF2": 0.49, "r²SCAN+rVV10": 0.5, "optB88-vdW": 0.44, "RPBE": 0.4, "range": "0.10 eV, 22% of their mean size (0.06 eV without RPBE)"}, "top_above_the_free_molecule_eV": {"rev-vdW-DF2": -0.99, "r²SCAN+rVV10": -1.07, "optB88-vdW": -1.11, "RPBE": 1.2, "range": "2.31 eV, 211% of their mean size (0.12 eV without RPBE)", "signs": "differ, but only by RPBE's"}, "reaction_energy_eV": {"rev-vdW-DF2": -0.15, "r²SCAN+rVV10": -0.1, "optB88-vdW": -0.13, "RPBE": -0.67, "range": "0.57 eV, 217% of their mean size (0.05 eV without RPBE)", "signs": "agree"}, "rates": {"about": "By transition-state theory, at kT/h over the highest in free energy of the top and the two sides, with no tunnelling, diffusion or count of equivalent paths. Where two fragments meet, a constant is per site, and is to be multiplied by both coverages. The adsorbate's atoms vibrate harmonically on a rigid slab, with imaginary modes and those under 50 cm⁻¹ raised to that, which understates the entropy of what is loosely bound.", "°C": [200, 300, 400], "forward": {"rev-vdW-DF2_zero_point_change_to_the_top_eV": -0.02, "rev-vdW-DF2_prefactor_over_the_top_at_300_°C_per_s": "1.0e+13", "log10_rate_constant_per_s": {"rev-vdW-DF2": [8.0, 8.9, 9.6], "r²SCAN+rVV10": [7.9, 8.8, 9.5], "optB88-vdW": [8.5, 9.3, 9.9], "RPBE": [9.0, 9.7, 10.3], "range": [1.1, 0.9, 0.8], "range_without_RPBE": [0.6, 0.5, 0.4]}}, "backward": {"rev-vdW-DF2_zero_point_change_to_the_top_eV": -0.02, "rev-vdW-DF2_prefactor_over_the_top_at_300_°C_per_s": "2.7e+11", "log10_rate_constant_per_s": {"rev-vdW-DF2": [4.9, 6.0, 6.8], "r²SCAN+rVV10": [5.3, 6.4, 7.1], "optB88-vdW": [5.6, 6.6, 7.3], "RPBE": [0.4, 2.3, 3.7], "range": [5.2, 4.3, 3.6], "range_without_RPBE": [0.7, 0.6, 0.5]}}, "from_the_gas": {"about": "Of an ideal gas that is trapped at every collision, and then either leaves or takes this step, on 15 sites a nm².", "collisions_per_site_and_s_at_10_Pa": [5900.0, 5400.0, 5000.0], "log10_chance_per_collision": {"rev-vdW-DF2": [0.0, 0.0, -0.1], "r²SCAN+rVV10": [0.0, 0.0, 0.0], "optB88-vdW": [0.0, 0.0, 0.0], "RPBE": [-19.8, -17.5, -15.9], "range": [19.8, 17.5, 15.9], "range_without_RPBE": [0.0, 0.0, 0.1]}}}, "in_rev-vdW-DF2": {"apart": {"Al(C2H5)2(acac)*": "C to 1 Sc (×2); H to 1 Sc (×3); C to 1 Al and 1 Sc; O to 1 Al (×2); C to 1 Al", "Al(C2H5)2*": "Al to 2 Al and 1 Sc; C to 1 Sc; H to 1 Sc", "acac*": "O to 1 Al and 1 Sc (×2)"}, "along_the_path": {"before": {"eV_against_the_top_on_the_structures_mesh": -0.01, "parting_Al1–O29_Å": 1.88, "bonded": "Al to 1 Al; O to 1 Al and 1 Sc (×2); C to 1 Al and 1 Sc"}, "top": {"eV_against_the_top_on_the_structures_mesh": 0.0, "parting_Al1–O29_Å": 1.88, "bonded": "Al to 1 Al; O to 1 Al and 1 Sc (×2); C to 1 Al and 1 Sc"}, "after": {"eV_against_the_top_on_the_structures_mesh": -0.34, "parting_Al1–O29_Å": 1.93, "bonded": "Al to 2 Al and 1 Sc; C to 1 Sc (×2); O to 2 Al and 1 Sc; C to 1 Al and 1 Sc; H to 1 Sc; O to 1 Al and 1 Sc"}}, "at_the_top": {"bonds_to_the_slab_Å": {"Al1–Al(s)": [2.97], "O21–Al(s)": [1.98], "O21–Sc(s)": [2.17], "C24–Al(s)": [2.15], "C24–Sc(s)": [2.79], "O29–Al(s)": [1.95], "O29–Sc(s)": [2.37]}, "own_bonds_Å": {"Al1–C2": 1.97, "C2–C5": 1.54, "Al1–C9": 1.99, "C9–C12": 1.54, "C16–C20": 1.49, "C20–O21": 1.34, "Al1–C22": 2.49, "C20–C22": 1.37, "C22–C24": 1.5, "C24–C25": 1.53, "Al1–O29": 1.88, "C24–O29": 1.57}, "bader_charge_e": -1.89, "bader_charges_e": {"Al1": 2.24, "C2": -0.67, "C5": 0.04, "C9": -0.71, "C12": 0.04, "C16": 0.02, "C20": 0.58, "O21": -1.4, "C22": -0.21, "C24": -0.23, "C25": -0.01, "O29": -1.45}, "work_function_eV": {"clean": 4.43, "with_it": 3.76}, "d_band_centre_of_the_bonded_atoms_when_clean_eV": 1.96, "largest_move_of_a_slab_atom_Å": 0.25, "wavenumbers_cm-1": "63i 47 55 68 79 82 94 103 117 124 129 143 170 189 202 207 221 231 234 249 261 269 321 343 430 465 472 525 546 572 582 591 634 642 654 776 894 904 907 911 937 940 975 977 982 1011 1013 1053 1124 1134 1180 1183 1216 1225 1307 1353 1356 1364 1367 1378 1399 1410 1414 1436 1442 1445 1450 1454 1461 1557 2764 2782 2807 2907 2922 2926 2928 2931 2946 2973 2978 2980 2982 2987 2992 2995 3041", "structure_Å": "Al1 0.00 0.00 2.72; C2 0.10 1.32 4.17; H3 -0.43 2.24 3.86; H4 1.16 1.61 4.26; C5 -0.41 0.85 5.55; H6 0.11 -0.05 5.90; H7 -0.26 1.62 6.33; H8 -1.49 0.62 5.54; C9 1.27 -1.53 2.68; H10 2.21 -1.18 2.20; H11 0.86 -2.36 2.05; C12 1.66 -2.12 4.05; H13 2.35 -2.96 3.94; H14 2.15 -1.36 4.68; H15 0.78 -2.48 4.60; C16 -1.81 -3.59 3.57; H17 -2.63 -4.32 3.54; H18 -0.88 -4.13 3.32; H19 -1.73 -3.17 4.59; C20 -2.06 -2.52 2.56; O21 -2.17 -2.97 1.30; C22 -2.18 -1.19 2.84; H23 -2.26 -0.94 3.91; C24 -2.56 -0.14 1.85; C25 -3.33 0.95 2.60; H26 -2.80 1.27 3.51; H27 -3.54 1.88 2.02; H28 -4.32 0.56 2.87; O29 -1.23 0.56 1.41; Al(s) -0.30 0.05 -0.24; Sc(s) -3.63 -3.75 -0.11; Al(s) -0.85 -2.86 -0.17; Sc(s) -2.51 1.92 -0.04; Al(s) -3.37 -0.84 -0.02"}}, "notes": ["Whatever has over nine atoms other than H is in a wider cell than the rest. Each energy is taken against its own cell's clean slab.", "In RPBE the reactant lies above the free molecule at this structure, so that method's rates here mean little.", "No barrier was sought between the gas and its adsorbed state."], "run_times": ["a search for a fragment's poses with the learned potential PET-MAD (141 atoms): 1,293 s on 16 vCPUs (AMD EPYC).", "a search for a step's saddles with the learned potential PET-MAD, 2 runs (141 atoms): 1,270 to 3,646 s each on 16 vCPUs (AMD EPYC).", "rev-vdW-DF2 search for a saddle and its ends in our DFT code, with the learned potential PET-MAD choosing the steps, 2 runs (141 atoms): 1,426 to 3,357 s each on 16 vCPUs (AMD EPYC, Intel Xeon).", "rev-vdW-DF2 relaxation of a slab in our DFT code (112 atoms): 53 s on 16 vCPUs (AMD EPYC).", "rev-vdW-DF2 single point on a slab in our DFT code, with a search for lower electronic states, 3 runs (112 to 141 atoms): 47 to 405 s each on 16 vCPUs (AMD EPYC).", "r²SCAN+rVV10 single point on a slab in our DFT code, with a search for lower electronic states, 2 runs (112 to 141 atoms): 153 to 291 s each on 16 vCPUs (AMD EPYC).", "optB88-vdW single point on a slab in our DFT code, with a search for lower electronic states, 2 runs (112 to 141 atoms): 37 to 49 s each on 16 vCPUs (AMD EPYC).", "RPBE single point on a slab in our DFT code, with a search for lower electronic states, 2 runs (112 to 141 atoms): 37 to 43 s each on 16 vCPUs (AMD EPYC).", "searches for saddles and their ends with a learned potential, and not DFT (141 atoms): 29 s on one shared H100.", "rev-vdW-DF2 force constants of an adsorbate by finite differences in our DFT code, 5 runs (141 atoms): 642 to 1,853 s each on 16 vCPUs (AMD EPYC, Intel Xeon)."]}